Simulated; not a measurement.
{"material": "NiAs on ZnO(000-1)", "family": "contacts to zinc oxide and gallium oxide", "design": {"semiconductor": "ZnO", "face": "(000-1)", "contact": "NiAs"}, "name": "NiAs on ZnO(000-1)", "semiconductor": "ZnO", "semiconductor_face": "(000-1)", "contact": "NiAs", "contact_structure": "NiAs type", "contact_space_group": "P6_3/mmc", "spin": "none, so any magnetic order is left out", "terminating_element": null, "segregated_element": null, "method": "Periodic cells of alternating semiconductor and contact, each with two interfaces and its own orientation of the contact, which takes the strain. The learned potential PET-MAD chose each cell's endings and arrangement. Our DFT code then relaxed all but the semiconductor's middle in r²SCAN (PAW, 480 eV). A barrier joins r²SCAN's Fermi level to the bulk's HSE06 band edges through the electrostatic potential in that middle, with spin–orbit coupling in the valence edge. It is the named face's, and the interface energy is the mean of that face's and the opposite one's. The interface energy is against the bulk semiconductor and the strained contact, whose strain energy is the learned potential's, at the chemical potentials given, which are in the middle of any range that is left free, and against the pure element for any added atoms. That with no reservoir has each cell at the potentials that favour it least, of those that the two crystals allow. A relaxation has settled once its forces are under 0.12 eV/Å and the next step promises under 0.03 eV, or once they are under 0.35 eV/Å and two steps have gained under 0.03 eV.", "check_against_measurements": {"summary": "This method failed its comparison with measurements on such contacts. Against published electron barriers of 28 contacts on ZnO and β-Ga₂O₃, it was 0.57 eV off (root mean square), and 0.28 eV too low on average. The difference between two contacts was 0.75 eV off, which is worse than the 0.25 eV of predicting none, as it makes barriers vary with the metal far more than measured ones do. Compounds and interface energies are unchecked. That comparison came before the search was made to favour stoichiometric faces, and a rerun of most of its cases was still worse than predicting none. The calculated gaps of ZnO and β-Ga₂O₃ are only 2.50 and 4.19 eV, against a measured 3.35 (as quoted in Allen's thesis, University of Canterbury, 2008) and 4.88 (as quoted by Mock et al., Physical Review B 96, 245205, 2017), so hole barriers are probably too low. So these values are this method's, and aren't known to be a real contact's.", "properties": {}}, "notes": ["with one cell, the barrier is that of the arrangement found, and another search could give a different one", "on this polar face the barrier is rough, as the potential's slope in the semiconductor's middle is followed in a straight line to the face", "arsenic's chemical potential is against its layers as r²SCAN relaxed them, which lie much further apart than in grey arsenic", "every interface is clean and at 0 K; the search lets the outer 3 to 4 Å of each crystal mix, which for a reactive metal can take up most or all of the contact, as that may be only 11 Å thick", "the search is short and can miss the lowest arrangement, and the barriers have no image lowering or band bending", "the k-mesh is shifted to leave out the zone's centre, so states at a band's very edge aren't sampled; a negative barrier means that the Fermi level lies in the band, and its size is rough", "VASP supplied the band edges' small steps from the k-mesh to the true extrema, and the spin–orbit shift", "in choosing the cells, any more or less O than a stoichiometric face has was priced at whichever end of the semiconductor's range of chemical potentials favours it least", "the search could add or remove outer atoms, so the element that meets the contact needn't be the one that usually ends this face"], "electron_barrier_eV": 0.69, "hole_barrier_eV": 1.81, "hse06_band_gap_eV": 2.5, "interface_energy_J_per_m2": 1.21, "interface_energy_with_no_reservoir_J_per_m2": 1.4, "values_are": "means over the cells", "cells_without_a_result": 0, "barrier_standard_error_eV": 0.27, "barrier_standard_error_is": "from the 0.27 eV by which such a contact's cells usually scatter", "chemical_potentials_against_the_elements_eV": {"Zn": -1.64, "O": -1.64, "Ni": -0.29, "As": -0.29}, "cells": [{"contact_face": "(0001)", "contact_strains_percent": [3.8, 3.8], "area_angstrom2": 36.3, "formula": "As21Ni24O36Zn36", "electron_barrier_eV": 0.69, "hole_barrier_eV": 1.81, "interface_energy_J_per_m2": 1.21, "rough_electron_barrier_at_the_opposite_face_eV": 0.04, "k_mesh": [6, 6, 1], "largest_force_eV_per_angstrom": 0.096, "relaxation_settled": true, "thickest_mixed_layer_angstrom": 0.0, "contact_atoms": 45, "contact_atoms_over_3.6_angstrom_from_the_semiconductors": 34, "structure_from_the_learned_potential": {"lattice_angstrom": [[6.478, 0.0, 0.0], [3.239, 5.61, 0.0], [-1.617, 0.913, 41.561]], "species": ["As", "As", "As", "Ni", "Ni", "Ni", "Ni", "As", "As", "As", "Zn", "Zn", "Zn", "Zn", "O", "O", "O", "O", "Zn", "Zn", "Zn", "Zn", "O", "O", "O", "O", "Zn", "Zn", "Zn", "Zn", "O", "O", "O", "O", "Zn", "Zn", "Zn", "Zn", "O", "O", "O", "O", "Zn", "Zn", "Zn", "Zn", "O", "O", "O", "O", "Zn", "Zn", "Zn", "Zn", "O", "O", "O", "O", "Zn", "Zn", "Zn", "Zn", "O", "O", "O", "O", "Zn", "Zn", "Zn", "Zn", "O", "O", "O", "O", "Zn", "Zn", "Zn", "Zn", "O", "O", "O", "O", "Ni", "Ni", "Ni", "Ni", "As", "As", "As", "Ni", "Ni", "Ni", "Ni", "As", "As", "As", "Ni", "Ni", "Ni", "As", "As", "As", "Ni", "Ni", "Ni", "As", "As", "As", "Ni", "Ni", "Ni", "As", "As", "As", "Ni", "Ni", "Ni"], "cartesian_positions_angstrom": [[4.86, 2.812, -15.719], [8.1, 4.685, -15.515], [1.622, 0.944, -15.528], [5.99, 4.784, -14.324], [2.589, 2.815, -14.323], [5.998, 0.854, -14.324], [4.859, 2.816, -13.376], [3.725, 0.902, -13.102], [7.082, 2.79, -13.102], [3.768, 4.754, -13.102], [3.29, 0.091, -10.739], [3.285, 5.538, -10.737], [8.005, 2.82, -10.74], [4.861, 2.816, -10.806], [1.621, 0.948, -10.122], [4.97, 0.951, -10.106], [6.421, 3.845, -10.106], [3.19, 3.655, -10.106], [1.621, 0.943, -8.119], [4.893, 0.946, -8.114], [6.46, 3.774, -8.115], [3.228, 3.717, -8.114], [4.861, 2.813, -7.512], [3.258, 5.592, -7.52], [8.069, 2.811, -7.519], [3.254, 0.035, -7.52], [0.005, -0.004, -5.527], [1.612, 2.808, -5.526], [3.243, 0.011, -5.527], [4.858, 2.808, -5.52], [4.866, 0.938, -4.916], [6.476, 3.751, -4.915], [1.62, 0.939, -4.916], [3.235, 3.738, -4.915], [4.858, 0.935, -2.929], [6.478, 3.74, -2.929], [1.619, 0.935, -2.929], [3.239, 3.74, -2.929], [0.0, 0.0, -2.296], [1.619, 2.805, -2.296], [3.239, 0.0, -2.296], [4.858, 2.805, -2.296], [0.0, 0.0, -0.316], [1.619, 2.805, -0.316], [3.239, 0.0, -0.316], [4.858, 2.805, -0.316], [4.858, 0.935, 0.316], [6.478, 3.74, 0.316], [1.619, 0.935, 0.316], [3.239, 3.74, 0.316], [4.858, 0.935, 2.296], [6.478, 3.74, 2.296], [1.619, 0.935, 2.296], [3.239, 3.74, 2.296], [0.0, 0.0, 2.929], [1.619, 2.805, 2.929], [3.239, 0.0, 2.929], [4.858, 2.805, 2.929], [-0.011, -0.01, 4.906], [1.626, 2.795, 4.906], [3.237, -0.005, 4.893], [4.856, 2.811, 4.906], [4.848, 0.936, 5.529], [6.485, 3.741, 5.53], [1.618, 0.921, 5.53], [3.237, 3.736, 5.554], [4.823, 0.95, 7.497], [6.512, 3.747, 7.498], [1.614, 0.887, 7.498], [3.237, 3.732, 7.54], [6.439, 0.012, 8.119], [1.619, 2.756, 8.122], [4.891, 2.819, 8.121], [6.476, 5.602, 8.199], [6.33, 0.044, 10.084], [1.642, 2.639, 10.087], [4.975, 2.892, 10.087], [6.476, 5.597, 10.194], [3.234, 3.73, 10.452], [1.534, 0.794, 10.788], [4.788, 1.06, 10.788], [6.629, 3.72, 10.79], [3.242, 3.724, 12.336], [1.129, 0.333, 12.641], [4.599, 1.641, 12.641], [7.237, 3.598, 12.641], [2.299, 2.016, 13.568], [5.192, 3.766, 13.57], [8.708, 5.394, 13.567], [6.479, 5.597, 14.17], [7.925, 3.617, 15.034], [4.041, 5.332, 15.032], [4.238, 2.223, 15.035], [3.246, -0.017, 16.433], [6.483, 1.854, 16.052], [3.244, 3.724, 16.543], [4.434, 1.83, 17.481], [7.49, 3.637, 17.482], [1.053, 0.092, 17.48], [2.142, 1.843, 18.727], [5.423, 3.707, 18.727], [8.646, 5.616, 18.726], [4.28, 1.851, 19.918], [7.587, 3.763, 19.918], [1.112, -0.056, 19.917], [3.246, -0.016, 21.175], [6.484, 1.854, 21.087], [3.246, 3.725, 21.133], [4.322, 1.881, 22.342], [7.588, 3.717, 22.342], [1.069, -0.03, 22.342], [2.158, 1.847, 23.555], [5.413, 3.721, 23.556], [8.641, 5.602, 23.556], [4.327, 1.826, 24.763], [7.542, 3.735, 24.763], [1.11, -0.003, 24.764]]}, "structure_relaxed_in_r2scan": {"lattice_angstrom": [[6.478, 0.0, 0.0], [3.239, 5.61, 0.0], [-1.661, 1.0, 41.597]], "species": ["As", "As", "As", "Ni", "Ni", "Ni", "Ni", "As", "As", "As", "Zn", "Zn", "Zn", "Zn", "O", "O", "O", "O", "Zn", "Zn", "Zn", "Zn", "O", "O", "O", "O", "Zn", "Zn", "Zn", "Zn", "O", "O", "O", "O", "Zn", "Zn", "Zn", "Zn", "O", "O", "O", "O", "Zn", "Zn", "Zn", "Zn", "O", "O", "O", "O", "Zn", "Zn", "Zn", "Zn", "O", "O", "O", "O", "Zn", "Zn", "Zn", "Zn", "O", "O", "O", "O", "Zn", "Zn", "Zn", "Zn", "O", "O", "O", "O", "Zn", "Zn", "Zn", "Zn", "O", "O", "O", "O", "Ni", "Ni", "Ni", "Ni", "As", "As", "As", "Ni", "Ni", "Ni", "Ni", "As", "As", "As", "Ni", "Ni", "Ni", "As", "As", "As", "Ni", "Ni", "Ni", "As", "As", "As", "Ni", "Ni", "Ni", "As", "As", "As", "Ni", "Ni", "Ni"], "cartesian_positions_angstrom": [[4.878, 2.776, -15.748], [8.094, 4.683, -15.499], [1.62, 0.95, -15.519], [5.988, 4.811, -14.303], [2.578, 2.834, -14.307], [5.964, 0.902, -14.326], [4.844, 2.855, -13.377], [3.706, 0.944, -13.118], [7.067, 2.817, -13.125], [3.755, 4.791, -13.129], [3.298, 0.094, -10.756], [3.293, 5.524, -10.763], [7.996, 2.804, -10.76], [4.857, 2.812, -10.822], [1.624, 0.936, -10.118], [4.98, 0.946, -10.108], [6.417, 3.843, -10.112], [3.182, 3.637, -10.108], [1.619, 0.936, -8.134], [4.894, 0.941, -8.132], [6.455, 3.771, -8.133], [3.222, 3.708, -8.132], [4.858, 2.808, -7.504], [3.255, 5.582, -7.51], [8.062, 2.806, -7.51], [3.256, 0.031, -7.511], [0.007, -0.006, -5.531], [1.612, 2.807, -5.531], [3.246, 0.011, -5.531], [4.86, 2.808, -5.527], [4.869, 0.937, -4.907], [6.476, 3.75, -4.907], [1.621, 0.937, -4.908], [3.235, 3.735, -4.907], [4.858, 0.935, -2.929], [6.478, 3.74, -2.929], [1.619, 0.935, -2.929], [3.239, 3.74, -2.929], [0.0, 0.0, -2.296], [1.619, 2.805, -2.296], [3.239, 0.0, -2.296], [4.858, 2.805, -2.296], [0.0, 0.0, -0.316], [1.619, 2.805, -0.316], [3.239, 0.0, -0.316], [4.858, 2.805, -0.316], [4.858, 0.935, 0.316], [6.478, 3.74, 0.316], [1.619, 0.935, 0.316], [3.239, 3.74, 0.316], [4.858, 0.935, 2.296], [6.478, 3.74, 2.296], [1.619, 0.935, 2.296], [3.239, 3.74, 2.296], [0.0, 0.0, 2.929], [1.619, 2.805, 2.929], [3.239, 0.0, 2.929], [4.858, 2.805, 2.929], [-0.002, -0.025, 4.915], [1.641, 2.786, 4.916], [3.247, -0.012, 4.896], [4.865, 2.804, 4.916], [4.857, 0.926, 5.516], [6.497, 3.733, 5.513], [1.626, 0.908, 5.518], [3.247, 3.724, 5.558], [4.835, 0.925, 7.491], [6.529, 3.736, 7.488], [1.626, 0.86, 7.493], [3.252, 3.704, 7.57], [6.45, -0.004, 8.104], [1.62, 2.726, 8.091], [4.922, 2.79, 8.087], [6.49, 5.583, 8.198], [6.358, 0.008, 10.079], [1.648, 2.607, 10.068], [5.02, 2.846, 10.062], [6.501, 5.579, 10.21], [3.27, 3.669, 10.303], [1.551, 0.771, 10.782], [4.822, 1.031, 10.793], [6.648, 3.692, 10.78], [3.201, 3.786, 12.198], [1.147, 0.361, 12.674], [4.604, 1.649, 12.664], [7.197, 3.608, 12.677], [2.328, 2.094, 13.546], [5.106, 3.798, 13.554], [8.744, 5.344, 13.587], [6.493, 5.61, 14.146], [7.858, 3.628, 15.082], [4.08, 5.431, 15.097], [4.2, 2.239, 15.07], [3.206, 0.036, 16.416], [6.455, 1.902, 16.097], [3.215, 3.779, 16.557], [4.379, 1.842, 17.499], [7.449, 3.73, 17.504], [1.044, 0.157, 17.508], [2.167, 1.855, 18.757], [5.416, 3.694, 18.77], [8.643, 5.619, 18.761], [4.32, 1.828, 19.956], [7.585, 3.722, 19.939], [1.138, -0.066, 19.937], [3.254, -0.012, 21.211], [6.488, 1.857, 21.145], [3.249, 3.736, 21.154], [4.313, 1.908, 22.382], [7.6, 3.747, 22.379], [1.041, -0.007, 22.378], [2.15, 1.888, 23.581], [5.389, 3.761, 23.574], [8.629, 5.634, 23.601], [4.294, 1.883, 24.807], [7.521, 3.758, 24.821], [1.099, 0.023, 24.825]]}}], "notes_on_the_results": {"notes": ["the search could add or remove atoms at the chemical potentials given, as if from a reservoir, and the interface energy includes what that gained; had the two crystals been their only source, with pure elements left over, the same cells would give 1.40 J/m², or less if those elements reacted in turn"]}, "run_times": ["structure search with the learned potential PET-MAD (117 atoms): 620 s on 16 vCPUs (AMD EPYC).", "r²SCAN relaxation in our DFT code (117 atoms): 157 s on 16 vCPUs (Intel Xeon).", "r²SCAN single point in our DFT code (117 atoms): 1,776 s on 16 vCPUs (Intel Xeon)."]}